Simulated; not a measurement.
{"formula": "La3Ni", "space_group": "P2_1/m", "property": "relaxed structure and formation energy", "method": {"name": "r²SCAN", "program": "dft", "known_error": "On alloys and other crystals with few anions or none in our tests, it missed measured formation enthalpies by 0.05 eV per atom and volumes by 1.5% on average. Its competing phases and elements may have used any of our builds. Put on one zero, their energies agreed within 0.13 meV per atom in nine of ten, but about one magnetic run in fifty ended in another state."}, "notes": ["A learned potential took the relaxation's first steps, and DFT finished it. No distortion of lower symmetry was looked for, except any that an order of spins or orbitals brings, so the crystal may be unstable against one.", "The hull is built from a list of measured and predicted phases of these elements, in the same method. Most of those were relaxed by a learned potential and then loosely by DFT, which in a few left the potential's cell as it was.", "In our tests the cohesive energies of 22 transition metals missed by 0.4 eV per atom on average, and a compound carries its elements' errors in proportion.", "The states at the Fermi level are averaged over about 0.1 eV.", "A label such as La1 counts that element's sites, in the structure's order.", "The formation energy is relative to double hcp La and ferromagnetic fcc Ni."], "caution": "Some of these results are doubtful; see the notes after them.", "structure": {"cell": {"a": 7.411, "b": 3.845, "c": 8.91, "beta": 102.04}, "sites": [["La", "2e", 0.079, 0.25, 0.3485], ["La", "2e", 0.5942, 0.25, 0.3496], ["La", "2e", 0.7397, 0.25, 0.9705], ["Ni", "2e", 0.2067, 0.25, 0.7931]], "relaxed_in": "r²SCAN", "before_relaxation": {"source": "a calculated one from the Alexandria database", "space_group": "P2_1/m", "cell": {"a": 7.319, "b": 3.847, "c": 8.849, "beta": 101.78}, "sites": [["La", "2e", 0.0815, 0.25, 0.3511], ["La", "2e", 0.5947, 0.25, 0.3522], ["La", "2e", 0.7394, 0.25, 0.9661], ["Ni", "2e", 0.2018, 0.25, 0.7934]]}}, "values": {"formation_energy_eV_per_atom": -0.14, "energy_above_hull_meV_per_atom": 28, "cohesive_energy_eV_per_atom": 4.25, "band_gap_eV": 0.0, "states_at_fermi_level_per_eV_per_atom": 1.11, "unenhanced_sommerfeld_coefficient_mJ_per_K2_per_mol_of_atoms": 2.63, "density_g_per_cm3": 6.36, "volume_Å3_per_atom": 31.04, "magnetic_order": "ferromagnetic", "kind_of_order_is_decided_in_this_method": false, "net_moment_μB_per_formula_unit": 0.32, "dimensions_of_bonding": 3, "is_polar": false, "nearest_neighbours_Å": {"La–Ni": 2.82}, "neighbours": {"La1": "2 Ni at 2.94 Å (82° apart) and 11 La at 3.59 to 3.89 Å [1 more Ni at 3.88 Å]", "La2": "2 Ni at 2.88 Å (84° apart) and 11 La at 3.59 to 3.87 Å", "La3": "2 Ni at 2.82 Å (86° apart) and 8 La at 3.75 to 3.89 Å", "Ni": "6 La (2 at 2.82, 2 at 2.88 and 2 at 2.94 Å) [trigonal prism]"}, "shortest_distances_of_other_pairs_Å": {"Ni–Ni": 3.85}, "lowest_mixture_of_other_formulas": [{"formula": "La7Ni3", "space_group": "P6_3mc", "share_of_atoms": 0.833, "formation_energy_eV_per_atom": -0.2, "structure_is_from": "the Materials Project"}, {"formula": "La", "share_of_atoms": 0.167}], "energy_above_that_mixture_meV_per_atom": 27}, "measured": ["Measured on La3Ni (Pnma): formation enthalpy -52.1 kJ/mol."], "notes_on_the_results": {"notes": ["The crystal lies 28 meV per atom above another structure of this formula, one from the Materials Project in space group Pnma. That structure has a formation energy of −0.167 eV per atom and 30.3 Å³ per atom, and is listed with 16 atoms in its primitive cell. On its own mesh of k-points, that structure's gap is zero in r²SCAN. The Materials Project or the COD lists a sample in that space group.", "The magnetic order is undecided, since a rougher run with opposed spins, which are slight within the atomic spheres, ended near or below parallel spins and wasn't followed up. DFT often gives a metal weak moments that the real one lacks, so this one's may not be real."]}, "run_times": {"relaxation_and_ground_state": ["The learned potential PET-OMat, first guess at the structure, which DFT may not use (8 atoms): 7 s on 4 vCPUs (Intel Xeon).", "r²SCAN single point, 10 runs (8 atoms): from 16 s (120 k-points, light settings) to 2.1 min (120 k-points, spin-polarised, light settings) on 4 vCPUs (Intel Xeon), summing to 12 min.", "r²SCAN single point, 2 runs (8 atoms, 360 k-points): 16 s and 74 s (spin-polarised) on 16 vCPUs (Intel Xeon).", "r²SCAN relaxation, 2 runs (8 atoms, 150 k-points): 35 s (7 steps) and 77 s (spin-polarised, 6 steps) on 16 vCPUs (Intel Xeon).", "r²SCAN single point with band energies (8 atoms, 360 k-points, bands at 261 k-points, spin-polarised): 1.7 min on 16 vCPUs (Intel Xeon).", "Together these used 2.2 vCPU-hours."]}}